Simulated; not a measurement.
{"formula": "CuZnGaSe3", "space_group": "Cm", "property": "large polarons", "method": {"name": "r²SCAN, by Fröhlich's model and Feynman's solution of it, from the band masses, the Born charges and the vibrations at Γ", "program": "dft", "known_error": "In our tests on six simple semiconductors and halides, the electrons' coupling lay within 20% of the value that follows from measurements in five (listed by Devreese, arXiv:cond-mat/0004497) and was half of it in CuCl (whose measured phonon we took from memory), and holes, edges of d or f bands and compounds of Pb, Bi or Po weren't tested."}, "notes": ["Spin–orbit coupling is left out. Where an edge is made of the levels of Se, other than s levels, it can change that carrier's mass severalfold, and the other values change with the mass.", "Masses are in electron masses, at the polar phonons' energy from each band edge, and α is the Fröhlich coupling. The model leaves out short-range forces, which can trap a carrier whatever its α.", "The remaining notes are on the crystal's structure and ground state.", "r²SCAN puts Cu's and Ag's filled d levels too high, so such a compound's gap is typically 0.6 to 1.1 eV too narrow, and can close."], "caution": "Some of these results are doubtful; see the notes after them.", "structure": {"cell": {"a": 13.153, "b": 3.971, "c": 5.63, "beta": 115.33}, "sites": [["Cu", "2a", 0, 0, 0], ["Zn", "2a", 0.3358, 0, 0.3422], ["Ga", "2a", 0.6635, 0, 0.6838], ["Se", "2a", 0.1636, 0, 0.4212], ["Se", "2a", 0.4996, 0, 0.763], ["Se", "2a", 0.8347, 0, 0.0857]], "relaxed_in": "r²SCAN", "starting_structure": "a calculated one from the Materials Project"}, "values": {"electron_frohlich_coupling": 0.182, "electron_polaron_binding_meV": 5.3, "electron_polaron_mass_m_e": 0.097, "hole_frohlich_coupling": 0.482, "hole_polaron_binding_meV": 14, "hole_polaron_mass_m_e": 0.57, "mean_longitudinal_polar_phonon_meV": 29}, "ground_state": {"method": "r²SCAN", "program": "dft", "energy_above_hull_meV_per_atom": 15, "magnetic_order": "none"}, "notes_on_the_results": {"notes": ["ε∞ is 8.58 and ε₀ is 11.3, and 1/ε∞ − 1/ε₀, as a mean over directions, is 0.0280. The longitudinal polar modes that screen most lie between 26 and 34 meV.", "Electrons, at Γ: the conductivity mass is 0.094, and α uses ⟨√m⟩² = 0.090. Summed over the polar modes, α is 0.18, and with a mean phonon of 29 meV the length √(ħ/2mω) is 37.9 Å. The polaron is bound by 5.3 meV, and its mass is 0.097.", "Holes, at Γ: the conductivity mass is 0.49, and α uses ⟨√m⟩² = 0.68. Summed over the polar modes, α is 0.48, and with a mean phonon of 30 meV the length √(ħ/2mω) is 13.7 Å. The polaron is bound by 14.4 meV, and its mass is 0.57. With the band's anisotropy, the coupling adds to the polaron's mass, to first order, as α = 0.88 would in a round band. By direction and band, the masses run from about 0.089 to 43 or more, so one mass stands for them only roughly. Many carriers would lie further from the edge than the band was followed, so the conductivity mass and the polaron's mass are rough. The band is no ellipsoid, and by a rough estimate its warping could change the polaron's mass by a tenth to a fifth.", "Each band within 0.12 eV of an edge is calculated out to 0.4 Å⁻¹ from it, and interpolated smoothly between the calculated directions. The conductivity mass is from the carriers' mean squared speed in those bands, by Boltzmann's weights. Their kT is set to two fifths of the phonons' energy, so that a parabolic band's current would be carried at that energy.", "For the coupling and the range of masses, a band is taken as a parabola in each direction, which understates α and the polaron's mass where it flattens further out. Where it doesn't reach the phonons' energy, the parabola is fitted where it comes nearest to that, and is rough. In the coupling, a split-off band counts by its Boltzmann factor at 300 K, or is left out if it's over 0.04 eV away and flat in some direction. A polaron's mass is the conductivity mass times the factor that Feynman's whole solution gives for the ellipsoid that best fits its band.", "With so narrow a calculated gap, ε∞ and a light band's mass can be far off, and the polarons' values with them."]}, "run_times": {"this_property": ["r²SCAN DFPT Γ-point phonons, permittivity and Born charges with their ground state (6 atoms, 320 k-points, further k-points of its own for the field's response): 1.7 min on 16 vCPUs (Intel Xeon).", "r²SCAN single point with band energies, 2 runs (6 atoms, 160 k-points): 26 s (bands at 105 k-points) and 88 s (bands at 169 k-points) on 4 vCPUs.", "Together these used 34 vCPU-minutes."]}}